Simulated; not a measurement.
{"defect": "Nb in place of Hf", "place": "2.9 Å from the electrode's outer plane at interface 1", "stack": "monoclinic HfO₂(010) between TiN(001) electrodes with 3.7 more O per nm²", "series": ["Nb in place of the oxide's cation, in a stack of monoclinic HfO₂(010) between TiN(001) electrodes with 3.7 more O per nm², by its depth", "Impurities in place of the oxide's cation at interface 1, in a stack of monoclinic HfO₂(010) between TiN(001) electrodes with 3.7 more O per nm², by the element", "Nb in place of the oxide's cation at the interface, for monoclinic HfO₂ between electrodes, by the electrode"], "model": "The clean cell has 296 atoms and an area of 107 Å², with sides of 10.6 and 10.7 Å. It repeats the electrode and the oxide with no vacuum, so it's a shorted capacitor with two interfaces, whose outer planes of metal are 21.8 Å apart. The electrode is 5 atomic planes of rock-salt TiN(001). It's strained by +2.5% and −3.0% in the plane, to fit the oxide, which has r²SCAN's lattice. The oxide has 4 O atoms beyond its formula for each interface. From interface 1 to 2, its planes of 8 cations have 12, 16, 16, 16, 16, 16, 16 and 12 O atoms before, between and after them. The learned potential PET-MAD annealed its faces from 2200 K, with springs that kept the electrode whole and the layers from mixing. r²SCAN took the lowest of 3 such stacks, tried 14 local disturbances on it (none of the last round lowered it by over 0.06 eV), and relaxed its atoms and period. It is one model, and a real interface has many structures. ", "method": "Plane-wave PAW DFT, with waves that fade out about a cutoff of 510 eV and end at 561, a shifted 2×2×1 k-mesh and 0.2 eV of Gaussian smearing, extrapolated to none. The meta-GGA r²SCAN relaxed all the atoms. The screened hybrid HSE06, the meta-GGA LAK and the GGA PBEsol are single points on its structures. Each functional's last run had a search for lower electronic states, and a free spin unless a note says otherwise. A hybrid gives the oxide the widest gap of these, and is the least suited to the metal. The learned potential PET-MAD relaxed 13 starts at this site. r²SCAN relaxed 3 of the resulting forms. Before r²SCAN's lowest form was chosen, another learned potential relaxed 64 distortions of the best so far, which gave no new form to try. The lattice is the clean stack's. Every formation energy includes r²SCAN's step to a 4×4×1 mesh, which is −0.00 eV. The oxide's band edges are its bulk's in the same functional, lined up by the potential at its inner atoms. The cell is neutral, so any charge on the defect comes from the electrodes, whose Fermi level sets it. Every value is for this cell's 9.4 × 10¹³ defects per cm², with no correction to a lone defect. Inside the oxide that density favours smaller charges, lowers a positive defect's levels and raises a negative one's. No value has vibrations or temperature.", "known_errors": "Against 10 measured barriers for electrons, in stacks with stoichiometric interfaces, HSE06 was 1.34 eV off on average (42% of their size), mostly too low. That failed our check, as it did no better between like cases than predicting no change. Against 8 measured barriers for electrons, in stacks with oxidised interfaces, HSE06 was 0.80 eV off on average (25% of their size), mostly too low. That failed our check, as it did no better between like cases than predicting no change. A defect's shift of the barrier had the measured sign in 9 of 9 cases in HSE06, as a median over sites, though 7 of those medians were under 0.1 eV. No formation energy or size of a shift was checked. Where this model's barriers differ from a real gate's, a defect inside the oxide can take another charge there, and its energy differs by about its charge times that. In r²SCAN, doubling the cell's area (at one k-point) lowered the formation energies of charged defects inside the oxide by 0.07 to 0.21 eV in HfO₂ (four cases, averaging 3.5% of their mean size) and by 0.4 to 0.5 eV in SiO₂ (three, 23%). It moved two in amorphous Al₂O₃ by −0.1 and +0.7 eV, the second of which had rebuilt the small cell's glass, and two at an interface by up to 0.06 eV. A harder search, from other random starts, agreed within 0.02 eV in 22 of 23 sampled cases, and lowered one O vacancy in a glass by 1.4 eV (23%). Both used only PET-MAD. Further starts from another learned potential lowered 5 of 50 cases by over 0.1 eV, by a median of 0.4 eV (19%) and up to 4.8, and the method says whether this case had those. No search annealed, so a lower form can still be missed, above all in a glass.", "conventions": "A formation energy exchanges atoms with bcc Nb and hcp Hf. A solid element has its r²SCAN structure and no spin, and a hybrid's energy for a metal is a doubtful zero. Edges and peaks count from the Fermi level, and the near atoms' places from the defect, with z rising through the oxide from interface 1 to 2. The barrier runs from the Fermi level to the oxide's conduction edge. The bands' shift fades towards a far electrode because the two are shorted. The barrier's shift follows that of the bands back to the nearer interface, and a positive one raises the electrode's effective work function. A peak is one in the density of Kohn–Sham states on the oxide's atoms near the defect, between −5 and +2.8 eV, and isn't a charge transition level. An orbital of both spins that lay wholly on those atoms would count as two states.", "the_site_in_the_clean_stack_in_r²SCAN": [{"atom": "Hf131", "bonds_angstrom": ["O 1.95", "O 2.01", "O 2.12", "O 2.17", "O 2.19", "O 2.25"], "bader_charge": 2.72}], "formation_energy_eV": {"HSE06": 2.87, "LAK": 2.61, "r²SCAN": 2.71, "PBEsol": 2.39}, "electron_barrier_of_the_clean_interface_eV": {"HSE06": 1.96, "LAK": 1.81, "r²SCAN": 1.71, "PBEsol": 1.47}, "shift_of_that_barrier_eV": {"HSE06": -0.01, "LAK": 0.0, "r²SCAN": -0.01, "PBEsol": 0.01}, "agreement_of_the_functionals": {"formation_energy": "the same sign in all, with a spread of 0.48 eV, or 18% of its mean size", "shift_of_the_barrier": "within 0.02 eV of zero in all, with a spread of 0.02 eV"}, "relaxed_structure": {"r²SCAN": {"bonds_angstrom": {"Nb297": {"O121": 1.8, "O139": 1.94, "O126": 2.0, "O127": 2.08, "O143": 2.17, "O147": 2.21}}, "broken_bonds_angstrom": {"Hf130–O149": 3.09}, "largest_move_of_a_host_atom_angstrom": {"within 5 Å": 0.38, "beyond": 0.1}, "near_atoms_angstrom": {"Nb297": [0.0, 0.0, 0.0], "O121": [1.46, -0.38, -0.99], "O139": [-0.08, -1.42, 1.31], "O126": [-0.67, 1.65, -0.9], "O127": [-1.04, -1.52, -0.97], "O143": [1.37, 1.12, 1.26], "O147": [-1.28, 1.0, 1.49], "N98": [-0.75, -0.03, -3.09], "Hf135": [-1.69, -2.76, 0.51], "Ti104": [1.4, -0.49, -2.96], "O122": [-3.16, 0.53, -0.86], "Hf134": [-2.43, 2.39, 0.17], "O151": [2.63, -1.41, 1.72], "Hf153": [0.19, 2.4, 2.56], "O152": [-2.64, -1.54, 1.74], "Ti115": [-0.46, 1.96, -2.95], "Ti105": [-1.02, -2.04, -2.94]}}}, "electrons": {"HSE06": {"oxide_edges_nearest_the_defect_in_the_clean_stack_eV": {"valence": -3.72, "conduction": 1.96}, "those_edges_as_the_layer_of_defects_shifts_them_eV": {"valence": -3.73, "conduction": 1.95}, "peaks_that_it_adds_in_that_gap": [{"eV": 1.27, "state": "empty", "states_on_the_near_atoms": 2.9, "mostly_on": ["Nb297"]}], "bader_electrons_gained_by_the_electrode": 0.42, "bader_charges": {"Nb297": 2.91, "O121": -1.14, "O139": -1.29, "O126": -1.31, "O127": -1.31, "O143": -1.38, "O147": -1.39}, "their_changes_from_the_clean_stack": {"O121": 0.1, "O139": 0.06, "O126": 0.06, "O127": 0.02, "O143": 0.03, "O147": 0.02}, "spin_on_the_near_atoms_muB": 0.0, "shift_of_the_oxide's_bands_eV_by_distance_from_that_interface": {"5 Å": 0.0, "8 Å": 0.0, "11 Å": 0.01, "15 Å": 0.02, "18 Å": 0.03}}, "LAK": {"oxide_edges_nearest_the_defect_in_the_clean_stack_eV": {"valence": -2.99, "conduction": 1.81}, "those_edges_as_the_layer_of_defects_shifts_them_eV": {"valence": -2.99, "conduction": 1.81}, "peaks_that_it_adds_in_that_gap": [{"eV": 0.98, "state": "empty", "states_on_the_near_atoms": 3.0, "mostly_on": ["Nb297"]}], "bader_electrons_gained_by_the_electrode": 0.41, "bader_charges": {"Nb297": 2.89, "O121": -1.13, "O139": -1.29, "O126": -1.31, "O127": -1.31, "O143": -1.38, "O147": -1.39}, "their_changes_from_the_clean_stack": {"O121": 0.1, "O139": 0.06, "O126": 0.06, "O127": 0.02, "O143": 0.03, "O147": 0.02}, "spin_on_the_near_atoms_muB": 0.0, "shift_of_the_oxide's_bands_eV_by_distance_from_that_interface": {"5 Å": 0.0, "8 Å": 0.01, "11 Å": 0.01, "15 Å": 0.02, "18 Å": 0.02}}, "r²SCAN": {"oxide_edges_nearest_the_defect_in_the_clean_stack_eV": {"valence": -2.87, "conduction": 1.71}, "those_edges_as_the_layer_of_defects_shifts_them_eV": {"valence": -2.88, "conduction": 1.71}, "peaks_that_it_adds_in_that_gap": [{"eV": 1.01, "state": "empty", "states_on_the_near_atoms": 2.9, "mostly_on": ["Nb297"]}], "bader_electrons_gained_by_the_electrode": 0.41, "bader_charges": {"Nb297": 2.84, "O121": -1.11, "O139": -1.27, "O126": -1.29, "O127": -1.29, "O143": -1.36, "O147": -1.36}, "their_changes_from_the_clean_stack": {"O121": 0.09, "O139": 0.06, "O126": 0.06, "O127": 0.02, "O143": 0.03, "O147": 0.02}, "spin_on_the_near_atoms_muB": 0.0, "shift_of_the_oxide's_bands_eV_by_distance_from_that_interface": {"5 Å": 0.0, "8 Å": 0.0, "11 Å": 0.01, "15 Å": 0.02, "18 Å": 0.02}}, "PBEsol": {"oxide_edges_nearest_the_defect_in_the_clean_stack_eV": {"valence": -2.5, "conduction": 1.47}, "those_edges_as_the_layer_of_defects_shifts_them_eV": {"valence": -2.5, "conduction": 1.48}, "peaks_that_it_adds_in_that_gap": [{"eV": 1.0, "state": "empty", "states_on_the_near_atoms": 2.8, "mostly_on": ["Nb297"]}], "bader_electrons_gained_by_the_electrode": 0.38, "bader_charges": {"Nb297": 2.7, "O121": -1.05, "O139": -1.21, "O126": -1.23, "O127": -1.23, "O143": -1.3, "O147": -1.3}, "their_changes_from_the_clean_stack": {"O121": 0.09, "O139": 0.06, "O126": 0.06, "O127": 0.02, "O143": 0.03, "O147": 0.02}, "spin_on_the_near_atoms_muB": 0.0, "shift_of_the_oxide's_bands_eV_by_distance_from_that_interface": {"5 Å": 0.01, "8 Å": 0.01, "11 Å": 0.02, "15 Å": 0.02, "18 Å": 0.02}}}, "run_times": ["search of the defect's forms with the learned potential PET-MAD (296 atoms): 169 s on 16 vCPUs (Intel Xeon).", "relaxation with r²SCAN, 4 runs (296 atoms): 136 to 1,941 s each on 16 vCPUs (AMD EPYC, AMD EPYC 9755, Intel Xeon).", "single point with r²SCAN, 4 runs (296 atoms): 256 to 936 s each on 32 vCPUs (AMD EPYC, Intel Xeon).", "relaxations with a learned potential, and not DFT (296 atoms): 17 s on one shared H100.", "single point with HSE06, 2 runs (296 atoms): 212 to 221 s each on one H100.", "single point with LAK, 2 runs (296 atoms): 731 to 748 s each on 32 vCPUs (AMD EPYC).", "single point with PBEsol, 2 runs (296 atoms): 474 to 697 s each on 32 vCPUs (AMD EPYC)."]}